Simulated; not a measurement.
{"defect": "C in place of Si (an antisite)", "place": "6.8 Å into the 4H-SiC from interface 1, 4H-SiC(11-20) under nitrided SiO₂", "stack": "nitrided SiO₂ on 4H-SiC(11-20)", "series": ["C on the Si site of 4H-SiC in a stack of nitrided SiO₂ on 4H-SiC(11-20), by its depth at interface 1, 4H-SiC(11-20) under nitrided SiO₂"], "model": "The clean cell has 251 atoms and is 10.7 × 10.1 Å in the plane. It repeats 15 Å of 4H-SiC and 12 Å of amorphous SiO₂, with no vacuum. In the plane the 4H-SiC has r²SCAN's lattice constant (a = 3.078 Å). The film is one small, fully bonded network of about 2.3 g/cm³, which stands in for the glass. Each face has seven Si–O and one C–Si bonds to the film, with six threefold N atoms in place of C. The cell is one of 48 networks that were annealed by switching bonds under a model of springs, with four H atoms on chosen sorts of site. The learned potential PET-MAD relaxed the lowest, and r²SCAN chose among eight for a low energy, a clean gap, a small field in the channel and a usual density. The cell was aged until 47 anneals and pushes with PET-MAD proposed nothing that r²SCAN put 0.01 eV lower. r²SCAN then relaxed its atoms and its period. A real interface has many local structures, and this is only one.", "method": "Plane-wave PAW DFT in our DFT code, with waves that fade out about a cutoff of 510 eV and end at 561, the one k-point (¼, ¼, ¼) and 0.01 eV of Gaussian smearing. The meta-GGA r²SCAN and the screened hybrid HSE06 each relaxed all the atoms, at a fixed lattice. The learned potential PET-MAD, which knows no charge, relaxed 50 starts near this site and proposed 12 forms. Rough neutral single points, and then the relaxed states' orbitals, suggested which charges could be stable with the Fermi level between about -0.2 and 3.4 eV on HSE06's scale below. No charge past ±4 was tried, nor past ±2 in a cell that differs from the clean one only by an O atom or an added H. r²SCAN relaxed the likeliest forms, and some that were built by rule, with the charge +2, +1, 0, −1 or −2. In each charge that it held, it also relaxed any new form among the lowest two that another learned potential found from those forms and 32 or more distortions. That search had two rounds, whose starts and forms are counted together, repeats included. The second had more and other distortions, and handed up to twice as many forms to r²SCAN. HSE06 relaxed the lowest of them and further starts, with the charge +1, 0 or −1. Each charge's lowest state was then solved again, in every functional, with a free spin and a search for lower electronic states. A charge counts only if it stays at the defect. Its periodic images are removed by this study's own solution of Komsa and Pasquarello's model, with a Gaussian charge and a fitted dipole between layers of calculated permittivity, lined up at the far atoms. As a check, HSE06 relaxed each state again in a cell of twice the area, without that search. A layer's band edges are calculated apart, in the same functional on a k-mesh, and lined up by the potential at its inner atoms. They are the bulk material's, and lack a thin layer's confinement, though a monolayer's are those of the lone sheet. A crystal's have r²SCAN's shift from spin–orbit coupling, which nothing else has, and a glass's lie in the tails of its bands. No energy has vibrations or temperature.", "known_errors": "Against 10 measured levels of dangling bonds at Si and SiC under SiO₂, HSE06 was 0.58 eV off on average (28% of the gap). That failed our check, as it did no better between like cases than predicting no change. On Si its +1/0 levels were on average 0.31 eV too low (28%), and its 0/−1 levels 0.13 eV too high (12%). On SiC those of a C adatom over a second-layer C, which may not be the measured centre, were 2.01 eV too high (62%). On the hollow site, which was tried afterwards, its +1/0 level was 0.43 eV too low (13%), and its 0/−1 level 0.92 eV too high (28%). Against 46 measured levels of main-group defects in bulk crystals, placed in the middle of such stacks' channels, HSE06 gave a value for 43, and was 0.13 eV off on average (7% of the gap). That missed our marks, but beat predicting no change between like cases. Against 24 measured levels of transition metals placed likewise, HSE06 was 0.18 eV off on average (13% of the gap). That passed our check. Against 9 measured levels in insulators, which are less surely assigned, HSE06 gave a value for 7, and was 0.54 eV off on average (8% of the insulator's calculated gap), mostly too low. That missed our marks, but beat predicting no change between like cases. Against 36 measured valence offsets at insulators, HSE06 was 0.73 eV off on average (36% of their size), mostly too low. That missed our marks, but beat predicting no change between like cases. HSE06's isotropic hyperfine couplings were a median of 22% from 9 measured ones. That missed our marks, but beat predicting no change between like cases. A 4×4 k-mesh moved r²SCAN's formation energies of seven defects by up to 0.03 eV (about 1%) in a stack on Si that is 12 Å wide, and a Si vacancy's by 0.18 eV (about 5%) in one of 11 Å. The search for forms had one round unless the method says two, and it can miss a lower one, above all in a glass. After one round, a harder search put some charge over 0.1 eV lower in r²SCAN in 18 of 70 random defects, by 0.55 eV on average (19% of those formation energies) and up to 1.3. After two, a third round did so in 8 of 50 others, by 0.47 eV on average (23% of those formation energies) and up to 1.0. A state with fewer than two unpaired electrons had our DFT code's light search for lower electronic states, and its standard one lowered none of 180 such states. In 139 defects, VASP's r²SCAN levels on the same structures differed by 0.02 eV on average (0.8% of the first layer's HSE06 gap).", "notes": ["None of the other charges that were tried gave HSE06 a deep level in that range. This cell can't show a shallow level."], "conventions": "Edges, levels and orbitals count from each functional's own valence edge of 4H-SiC, where that layer comes nearest to the defect. A formation energy has the Fermi level there, and exchanges atoms with graphite and Si. A solid element has its r²SCAN structure, a dense k-mesh, and no spin unless it's Cr, Mn, Fe, Co or Ni. Atoms keep their numbers in the clean stack. The near atoms' places count from the defect's centre, with z across the layers. Each is at its periodic image nearest that, so a bond may cross the cell's edge. An IAO charge is an atom's charge in our DFT code's intrinsic atomic orbitals.", "the_site_in_the_clean_stack_in_HSE06": {"atoms": [{"atom": "Si95", "bonds_angstrom": ["C 1.877", "C 1.879", "C 1.881", "C 1.889"], "bond_angles_degrees": [109.1, 109.2, 109.5, 109.5, 109.5, 110.0], "iao_charge": 1.07}]}, "band_edges_eV": {"HSE06": {"4H-SiC": {"valence": 0.0, "conduction": 3.13}, "amorphous SiO₂": {"valence": -2.54, "conduction": 4.94}}, "HISS": {"4H-SiC": {"valence": 0.0, "conduction": 3.67}, "amorphous SiO₂": {"valence": -2.92, "conduction": 5.62}}, "TASK": {"4H-SiC": {"valence": 0.0, "conduction": 2.96}, "amorphous SiO₂": {"valence": -2.37, "conduction": 6.13}}, "r²SCAN": {"4H-SiC": {"valence": 0.0, "conduction": 2.6}, "amorphous SiO₂": {"valence": -2.12, "conduction": 4.24}}, "G₀W₀ from HSE06, in the bulk crystal, on HSE06's scale, with no like correction to the defect's levels": {"known_error": "G₀W₀'s edges aren't shown to be better than the hybrids'. It has no vertex terms or vibrations, its gap of Si is 1.41 eV, or 26% over the 1.12 measured at room temperature, and a start from r²SCAN made seven crystals' gaps 6 to 15% narrower.", "4H-SiC": {"valence": -0.68, "conduction": 3.01}}}, "lowest held charges as the Fermi level rises through the gap of 4H-SiC": {"HSE06": ["0"], "HISS": ["0"], "TASK": ["0"], "r²SCAN": ["0"]}, "U = E(q+1) + E(q−1) − 2E(q), in eV, by q": {"0": {"r²SCAN": 4.14}}, "charge_states": [{"charge": "0", "formation_energy_eV": {"HSE06": 3.75, "HISS": 4.09, "r²SCAN": 3.81}, "in_HSE06": {"net_spin_moment_mu_B": 0, "atoms": [{"atom": "C252", "bonds_angstrom": {"C76": 1.649, "C108": 1.652, "C88": 1.662, "C96": 1.673}, "bond_angles_degrees": [108.9, 109.3, 109.4, 109.7, 109.8, 109.8], "iao_charge": 0.1}], "new_bonds_angstrom": {"C76–C252": 1.65, "C88–C252": 1.66, "C96–C252": 1.67, "C108–C252": 1.65}, "largest_move_of_a_host_atom_angstrom": {"within 5 Å": 0.23, "beyond": 0.07}, "included_correction_for_periodic_images_eV": 0.0, "near_atoms_angstrom": {"C252": [0.0, 0.0, 0.0], "C76": [0.78, -0.55, -1.34], "C108": [0.79, -0.56, 1.34], "C88": [-1.57, -0.55, -0.01], "C96": [-0.01, 1.67, 0.0], "Si127": [0.0, 0.01, 2.99], "Si63": [-0.01, 0.01, -3.0], "Si109": [-2.61, 0.01, 1.5], "Si69": [2.62, 0.01, -1.49], "Si83": [1.75, 2.47, 0.02], "Si77": [-2.62, 0.01, -1.51], "Si101": [2.63, 0.0, 1.49], "Si75": [0.86, -2.49, -1.49], "Si79": [-0.89, 2.47, -1.51], "Si107": [0.85, -2.49, 1.5], "Si111": [-0.89, 2.47, 1.52], "Si87": [-1.74, -2.49, 0.01]}}, "change of HSE06's formation energy in a cell of twice the area, eV": 0.0}], "to_add_to_HSE06's_formation_energies_eV": {"with Si from 4H-SiC that is in equilibrium with the element C": -0.55, "with C from 4H-SiC that is in equilibrium with the element Si": 0.55}, "HSE06's levels beyond that range, without the electronic search, eV": {"+1/0": -0.54, "0/−1": 4.05}, "agreement_of_the_functionals": {"formation_energies_of_one_sign": "1 of 1"}, "run_times": ["r²SCAN relaxation in our DFT code, 25 runs (251 atoms): 35 to 452 s each on 16 vCPUs (AMD EPYC, AMD EPYC 9755, Intel Xeon, Intel Xeon 6975P-C).", "search of the defect's forms with the learned potential PET-MAD, 2 runs (251 atoms): 211 to 337 s each on 16 vCPUs (AMD EPYC, Intel Xeon).", "r²SCAN single point with a search for lower states in our DFT code, 4 runs (251 atoms): 76 to 427 s each on 16 vCPUs (AMD EPYC, Intel Xeon).", "r²SCAN rough single points on the proposed forms in our DFT code, 4 runs (251 atoms): 38 to 167 s each on 16 vCPUs (AMD EPYC, Intel Xeon).", "relaxations with a learned potential, and not DFT, 6 runs (251 atoms): 7 to 10 s each on one shared H100.", "HSE06 relaxation in our DFT code, 4 runs (251 atoms): 246 to 807 s each on 16 vCPUs (AMD EPYC, Intel Xeon, Intel Xeon 6975P-C).", "HSE06 single point with a search for lower states in our DFT code (251 atoms): 25 s on one H200.", "HSE06 single point with a search for lower states in our DFT code (251 atoms): 1,014 s on 16 vCPUs (Intel Xeon 6975P-C).", "HISS single point with a search for lower states in our DFT code (251 atoms): 1,361 s on 16 vCPUs (Intel Xeon).", "HISS single point with a search for lower states in our DFT code (251 atoms): 45 s on one H200.", "TASK single point with a search for lower states in our DFT code, 2 runs (251 atoms): 71 to 78 s each on 16 vCPUs (AMD EPYC).", "HSE06 relaxation in our DFT code (502 atoms): 31 s on one H200.", "HSE06 relaxation in our DFT code (502 atoms): 515 s on 32 vCPUs (AMD EPYC)."]}